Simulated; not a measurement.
{"formula": "TaPt9Cu2", "space_group": "P4/mmm", "property": "relaxed structure and formation energy", "method": {"name": "r²SCAN", "program": "our DFT code", "known_error": "On alloys and other crystals with few anions or none in our tests, it missed measured formation enthalpies by 0.05 eV per atom and volumes by 1.5% on average. Its competing phases and elements may have used any of our builds. Put on one zero, their energies agreed within 0.13 meV per atom in nine of ten, but about one magnetic run in fifty ended in another state."}, "notes": ["A learned potential took the relaxation's first steps, and DFT finished it. No distortion of lower symmetry was looked for, except any that an order of spins or orbitals brings, so the crystal may be unstable against one.", "The values with spin–orbit coupling rest on a further run, with no atom moved. All the others leave it out. In our tests on six compounds, our DFT code and VASP differed by 0.01 eV per atom on average in the coupling's effect on the formation energy.", "The hull is built from a list of measured and predicted phases of these elements, in the same method. Most of those were relaxed by a learned potential and then loosely by DFT, which in a few left the potential's cell as it was.", "In our tests the cohesive energies of 22 transition metals missed by 0.4 eV per atom on average, and a compound carries its elements' errors in proportion.", "The states at the Fermi level are averaged over about 0.1 eV.", "A label such as Pt1 counts that element's sites, in the structure's order.", "The formation energy is relative to bcc Ta, fcc Pt and fcc Cu.", "Our list of phases has no other structure of this formula, so none was compared."], "structure": {"cell": {"a": 3.914, "c": 11.614}, "sites": [["Ta", "1a", 0, 0, 0], ["Pt", "1c", 0.5, 0.5, 0], ["Pt", "2e", 0, 0.5, 0.5], ["Pt", "2h", 0.5, 0.5, 0.3345], ["Pt", "4i", 0, 0.5, 0.1679], ["Cu", "2g", 0, 0, 0.3399]], "relaxed_in": "r²SCAN", "before_relaxation": {"source": "a calculated one from the Alexandria database", "space_group": "P4/mmm", "cell": {"a": 3.945, "c": 11.767}, "sites": [["Ta", "1a", 0, 0, 0], ["Pt", "1c", 0.5, 0.5, 0], ["Pt", "2e", 0, 0.5, 0.5], ["Pt", "2h", 0.5, 0.5, 0.3341], ["Pt", "4i", 0, 0.5, 0.1674], ["Cu", "2g", 0, 0, 0.3392]]}}, "values": {"formation_energy_eV_per_atom": -0.361, "energy_above_hull_meV_per_atom": 26, "cohesive_energy_eV_per_atom": 5.93, "band_gap_eV": 0.0, "states_at_fermi_level_per_eV_per_atom": 1.06, "unenhanced_sommerfeld_coefficient_mJ_per_K2_per_mol_of_atoms": 2.49, "density_g_per_cm3": 19.26, "volume_Å3_per_atom": 14.83, "magnetic_order": "none", "formation_energy_with_spin_orbit_eV_per_atom": -0.345, "band_gap_with_spin_orbit_eV": 0.0, "states_at_fermi_level_with_spin_orbit_per_eV_per_atom": 0.96, "dimensions_of_bonding": 3, "is_polar": false, "nearest_neighbours_Å": {"Pt–Cu": 2.7, "Pt–Pt": 2.74, "Ta–Pt": 2.76}, "neighbours": {"Ta": "12 Pt (8 at 2.76 and 4 at 2.77 Å) [cuboctahedron]", "Pt1": "8 Pt at 2.76 Å and 4 Ta at 2.77 Å [cuboctahedron]", "Pt2": "4 Cu at 2.70 Å and 8 Pt (4 at 2.74 and 4 at 2.77 Å) [cuboctahedron]", "Pt3": "8 Pt (4 at 2.74 and 4 at 2.75 Å) and 4 Cu at 2.77 Å [cuboctahedron]", "Pt4": "8 Pt (2 at 2.75, 2 at 2.76 and 4 at 2.77 Å), 2 Ta at 2.76 Å and 2 Cu at 2.80 Å [cuboctahedron]", "Cu": "12 Pt (4 at 2.70, 4 at 2.77 and 4 at 2.80 Å) [cuboctahedron]"}, "shortest_distances_of_other_pairs_Å": {"Cu–Cu": 3.72, "Ta–Ta": 3.91, "Ta–Cu": 3.95}, "lowest_mixture_of_other_formulas": [{"formula": "TaPt8", "space_group": "I4/mmm", "share_of_atoms": 0.5, "formation_energy_eV_per_atom": -0.445, "structure_is_by_analogy": true}, {"formula": "PtCu", "space_group": "R-3m", "share_of_atoms": 0.278, "formation_energy_eV_per_atom": -0.184, "structure_is_from": "the Materials Project"}, {"formula": "TaPt6Cu", "space_group": "P4/mmm", "share_of_atoms": 0.222, "formation_energy_eV_per_atom": -0.507, "structure_is_by_analogy": true}], "energy_above_that_mixture_meV_per_atom": 26}, "notes_on_the_results": {"notes": ["No lower state came from starting with parallel or opposed spins."]}, "run_times": {"relaxation_and_ground_state": ["The learned potential PET-MAD, first guess at the structure, which DFT may not use (12 atoms): 12 s on 4 vCPUs (Intel Xeon).", "Our DFT code, r²SCAN single point, 17 runs (12 atoms): from 12 s (243 k-points, light settings) to 45 s (243 k-points, spin-polarised, light settings) on 4 vCPUs (Intel Xeon), summing to 7.1 min.", "Our DFT code, r²SCAN single point, 4 runs (12 atoms, 243 k-points, spin-polarised, light settings): 8 to 13 s each on 16 vCPUs (AMD EPYC), summing to 41 s.", "Our DFT code, r²SCAN relaxation (12 atoms, 200 k-points, 4 steps): 7 s on 16 vCPUs (AMD EPYC).", "Our DFT code, r²SCAN single point with band energies (12 atoms, 256 k-points, bands at 126 k-points): 8 s on 16 vCPUs (AMD EPYC).", "Our DFT code, r²SCAN single point with density of states (12 atoms, 128 k-points, 1,024-point k-mesh for the density of states): 35 s on 4 vCPUs (Intel Xeon).", "Our DFT code, r²SCAN+SOC single point with density of states (12 atoms, 128 k-points, 1,024-point k-mesh for the density of states): 23 s on 16 vCPUs (AMD EPYC).", "Together these used 53 vCPU-minutes."]}}